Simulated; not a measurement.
{"formula": "La6NiAs2", "space_group": "P-62m", "property": "relaxed structure and formation energy", "method": {"name": "r²SCAN+rVV10", "program": "dft", "known_error": "On compounds with a large volume per atom in our tests, it missed measured formation enthalpies by 0.06 eV per atom and volumes by 1.7% on average. Its competing phases and elements may have used any of our builds. Put on one zero, their energies agreed within 0.13 meV per atom in nine of ten, but about one magnetic run in fifty ended in another state."}, "notes": ["A learned potential took the relaxation's first steps, and DFT finished it. No distortion of lower symmetry was looked for, except any that an order of spins or orbitals brings, so the crystal may be unstable against one.", "The hull is built from a list of measured and predicted phases of these elements, in the same method. Most of those were relaxed by a learned potential and then loosely by DFT, which in a few left the potential's cell as it was.", "In our tests the cohesive energies of 22 transition metals missed by 0.4 eV per atom on average, and a compound carries its elements' errors in proportion.", "The states at the Fermi level are averaged over about 0.1 eV.", "A label such as La1 counts that element's sites, in the structure's order.", "The formation energy is relative to double hcp La, ferromagnetic fcc Ni and grey As.", "Our list of phases has no other structure of this formula, so none was compared."], "caution": "Some of these results are doubtful; see the notes after them.", "values": {"formation_energy_eV_per_atom": -0.834, "energy_above_hull_meV_per_atom": 52, "cohesive_energy_eV_per_atom": 4.88, "band_gap_eV": 0.0, "states_at_fermi_level_per_eV_per_atom": 0.95, "unenhanced_sommerfeld_coefficient_mJ_per_K2_per_mol_of_atoms": 2.24, "density_g_per_cm3": 6.99, "volume_Å3_per_atom": 27.5, "magnetic_order": "antiferromagnetic", "kind_of_order_is_decided_in_this_method": false, "net_moment_μB_per_formula_unit": 0.0, "dimensions_of_bonding": 3, "is_polar": false, "nearest_neighbours_Å": {"La–Ni": 2.87, "La–As": 3.22}, "neighbours": {"La1": "4 As at 3.22 Å, 6 La (2 at 3.43 and 4 at 3.75 Å) and 1 Ni at 3.57 Å", "La2": "2 Ni at 2.87 Å (94° apart), 2 As at 3.22 Å and 8 La (2 at 3.38, 2 at 3.43 and 4 at 3.75 Å)", "Ni": "9 La (6 at 2.87 and 3 at 3.57 Å)", "As": "9 La at 3.22 Å"}, "lowest_mixture_of_other_formulas": [{"formula": "LaAs", "space_group": "Fm-3m", "share_of_atoms": 0.444, "formation_energy_eV_per_atom": -1.834, "structure_is_from": "the Materials Project"}, {"formula": "La7Ni3", "space_group": "P6_3mc", "share_of_atoms": 0.37, "formation_energy_eV_per_atom": -0.19, "structure_is_from": "the Materials Project"}, {"formula": "La", "share_of_atoms": 0.185}], "energy_above_that_mixture_meV_per_atom": 52}, "structure": {"cell": {"a": 8.235, "c": 4.214}, "sites": [["La", "3f", 0.434, 0, 0], ["La", "3g", 0.7633, 0, 0.5], ["Ni", "1a", 0, 0, 0], ["As", "2d", "1/3", "2/3", 0.5]], "relaxed_in": "r²SCAN+rVV10", "before_relaxation": {"source": "a calculated one from the Alexandria database", "space_group": "P-62m", "cell": {"a": 8.394, "c": 4.106}, "sites": [["La", "3f", 0.4285, 0, 0], ["La", "3g", 0.7541, 0, 0.5], ["Ni", "1a", 0, 0, 0], ["As", "2d", "1/3", "2/3", 0.5]]}}, "notes_on_the_results": {"notes": ["Through its 4 As, La1 shares edges with 8 La, and corners with 16 La (La–As–La 71 to 139°). Through its 2 As, La2 shares edges with 2 La, and corners with 12 La (La–As–La 71 to 139°). That count leaves out Ni.", "The magnetic order is undecided, since the lowest states are too close to rank with confidence. DFT often gives a metal weak moments that the real one lacks, so this one's may not be real.", "In its magnetic order, a distortion strains the crystal by up to 0.4% and shifts atoms by up to 0.02 Å, which is averaged out in the structure that is given."]}, "run_times": {"relaxation_and_ground_state": ["The learned potential PET-OMat, first guess at the structure, which DFT may not use (9 atoms): 7 s on 4 vCPUs (AMD EPYC).", "r²SCAN+rVV10 single point, 4 runs (9 atoms): from 15 s (225 k-points, light settings) to 59 s (250 k-points, spin-polarised, light settings) on 4 vCPUs (AMD EPYC), summing to 2.5 min.", "r²SCAN+rVV10 single point, 11 runs (spin-polarised): from 22 s (9 atoms, 360 k-points, light settings) to 4.0 min (18 atoms, 180 k-points, light settings) on 16 vCPUs (AMD EPYC), summing to 16 min.", "r²SCAN+rVV10 relaxation, 5 runs (spin-polarised): from 32 s (9 atoms, 225 k-points, 5 steps) to 4.2 min (18 atoms, 216 k-points, 5 steps) on 16 vCPUs (AMD EPYC), summing to 8.0 min.", "r²SCAN+rVV10 single point with band energies (18 atoms, 216 k-points, bands at 148 k-points, spin-polarised): 3.8 min on 16 vCPUs (AMD EPYC).", "Together these used 7.6 vCPU-hours."]}}